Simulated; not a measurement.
{"formula": "ZrPd5Au6", "space_group": "Cmmm", "property": "plasma frequency and Fermi velocity", "method": {"name": "r²SCAN", "program": "The DFT code and BoltzTraP2 26.3.1", "known_error": "In our tests on 28 metals, its plasma frequencies missed the measured ones by 13% in the median and were mostly too high, most of all in the magnets Fe and FeSn, at 1.7 and 2.6 times the measured."}, "notes": ["BoltzTraP2 interpolated the bands from 1224 irreducible k-points. The sums over the Fermi surface are at 300 K, without spin–orbit coupling. The plasma frequency is Drude's, unscreened. All electrons are taken to have one mean free path λ, which isn't calculated. Correlations that make electrons heavier are left out."], "structure": {"cell": {"a": 4.034, "b": 12.19, "c": 8.083}, "sites": [["Zr", "2a", 0, 0, 0], ["Pd", "2d", 0, 0, 0.5], ["Pd", "4i", 0, 0.3394, 0], ["Pd", "4j", 0, 0.3344, 0.5], ["Au", "4l", 0, 0.5, 0.255], ["Au", "8n", 0, 0.1679, 0.2528]], "relaxed_in": "r²SCAN", "starting_structure": "a calculated one from the Alexandria database"}, "values": {"plasma_frequency_eV": 3.97, "rms_fermi_velocity_1e5_m_per_s": 5.02, "resistivity_times_mean_free_path_1e-16_ohm_m2": 17.0, "lowest_plasma_frequency_eV": 3.55, "highest_plasma_frequency_eV": 4.26, "resistivity_times_mean_free_path_along_best_axis_1e-16_ohm_m2": 15.1, "resistivity_times_mean_free_path_along_worst_axis_1e-16_ohm_m2": 22.6}, "ground_state": {"method": "r²SCAN", "program": "dft", "energy_above_hull_meV_per_atom": 42, "magnetic_order": "none"}, "notes_on_the_results": {"notes": ["The plasma frequency is 4.26 eV along a, 4.07 along b and 3.55 along c, with a root mean square of 3.97. On their own k-mesh, these sums have 0.40 states per eV and atom at the Fermi level.", "The resistivity times λ is 15.1 × 10⁻¹⁶ Ω m² along a, 15.2 along b and 22.6 along c, with a harmonic mean of 17.0."]}, "run_times": {"this_property": ["r²SCAN single point with band energies, 8 runs (12 atoms, 240 k-points): from 11 s (bands at 81 k-points) to 47 s (bands at 320 k-points) on 16 vCPUs, summing to 4.4 min.", "BoltzTraP2, band interpolation and Boltzmann transport, 4 runs (12 atoms, 6 bands): from 5 s (193 irreducible k-points) to 15 s (1,224 irreducible k-points) on 4 vCPUs (AMD EPYC), summing to 33 s.", "Together these used 72 vCPU-minutes."]}}